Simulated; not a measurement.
{"formula": "Bi2ScIrO8", "space_group": "Cmmm", "property": "orbital make-up of the electronic states", "method": {"name": "r²SCAN, with Löwdin's projections of the states", "program": "our DFT code", "known_error": "In our tests on 61 crystals, our DFT code and VASP agreed within 0.05 eV on a centre and 1 point on a share nine times in ten, but another choice of orbitals often changes a share by 10 to 60% of itself, and typically moves a centre by 0.1 eV, or by 0.3 for an early metal's d and 0.7 for a metal's p."}, "notes": ["Our DFT code projects the states on free atoms' orbitals, made orthogonal by Löwdin's method, and our own script averages over energy, so counts and shares are approximate.", "A shell's centre is the mean energy of the middle 80% of its filled states, over all its element's atoms, and its marks are the means around their 10% and 90% points. Its count includes its share of the bonds, so a formally empty shell has one too.", "What a shell has below the lowest energy that is counted, as in the 2s bands of N, O and F, is left out, so its count can be short.", "Energies are from the Fermi level, and states are counted down to −12 eV, or −17 for Bi 6s. A shell may have gaps between its marks, so its centre is a mean and needn't be a level. Weight in a distant band can pull a mark far out, and the centre too.", "Densities of states are of both spins, and are converged to about 5%, except beside narrow peaks and in dips. Those at the Fermi level are averaged over about 0.1 eV, so beside a steep edge they take in its tail.", "The rest of the states lies in shells that aren't named, such as most elements' outer s, or in no orbital, as between the atoms. Most metals' empty p shells aren't projected on, so their neighbours' counts and shares take in part of that weight.", "The d shell of Sc is wide enough to take in part of the neighbours' states, so its weight in the filled states and at the Fermi level can be too high.", "These states are calculated without spin–orbit coupling, which would split Bi 6p and Ir 5d.", "The remaining notes are on the crystal's structure and ground state.", "Without a U, r²SCAN can turn an insulating oxide or halide with moments into a metal.", "The magnetic orders were compared without spin–orbit coupling, which is strong on Ir, and can change which is lowest.", "r²SCAN can give a metal moments that are too large, or that the real one lacks, and can choose the wrong order."], "caution": "The crystal's structure or ground state is in some doubt; see the notes after the results.", "values": {"filled_shells": {"Bi 6s": {"electrons_per_atom": 1.4, "centre_eV": -9.33, "lower_mark_eV": -11.1, "upper_mark_eV": -1.3}, "Bi 6p": {"electrons_per_atom": 1.1, "centre_eV": -5.41, "lower_mark_eV": -7.3, "upper_mark_eV": -2.8}, "Sc 3d": {"electrons_per_atom": 1.1, "centre_eV": -4.02, "lower_mark_eV": -6.4, "upper_mark_eV": -1.9}, "Ir 5d": {"electrons_per_atom": 6.4, "centre_eV": -4.25, "lower_mark_eV": -7.1, "upper_mark_eV": -0.7}, "O 2p": {"electrons_per_atom": 4.9, "centre_eV": -3.91, "lower_mark_eV": -6.9, "upper_mark_eV": -1.8}}, "states_at_the_fermi_level_per_eV_per_atom": 0.25, "mean_states_per_eV_per_atom_in_ranges_from_the_fermi_level": {"−1.5 to 0 eV": 0.28, "−0.3 to 0 eV": 0.24, "0 to 0.3 eV": 0.29, "0 to 1.5 eV": 0.22}, "shares_at_the_fermi_level_percent": {"O 2p": 54, "Ir 5d": 20, "Bi 6s": 17, "Sc 3d": 2, "Bi 6p": 2, "the rest": 5}, "states_at_the_fermi_level_per_eV_per_atom_of_its_element": {"Bi 6s": 0.25, "Bi 6p": 0.024, "Sc 3d": 0.065, "Ir 5d": 0.63, "O 2p": 0.21}}, "structure": {"cell": {"a": 6.87, "b": 6.868, "c": 6.698}, "sites": [["Bi", "4k", 0, 0, 0.2505], ["Sc", "2b", 0.5, 0, 0], ["Ir", "2c", 0.5, 0, 0.5], ["O", "4g", 0.1959, 0, 0], ["O", "4h", 0.222, 0, 0.5], ["O", "8n", 0, 0.3198, 0.2624]], "relaxed_in": "r²SCAN", "starting_structure": "a calculated one from the Alexandria database"}, "ground_state": {"method": "r²SCAN", "program": "our DFT code", "energy_above_hull_meV_per_atom": 102, "magnetic_order": "ferromagnetic", "kind_of_order_is_decided_in_this_method": false}, "notes_on_the_results": {"notes": ["Within 1.5 eV of the Fermi level the density of states, per eV and atom and averaged over about 0.1 eV, is highest (0.58) at +0.40 eV. It stays above half of that from +0.08 to +0.68 eV. Within 1.5 eV of the Fermi level it is lowest (0.000) at the upper end of that range.", "The remaining notes are on the crystal's structure and ground state.", "The magnetic order is undecided, since the lowest states are too close to rank with confidence.", "Spin–orbit coupling takes the ground state's density of states at the Fermi level from 0.25 to 0.31 per eV per atom."]}, "run_times": {"this_property": ["Our DFT code, r²SCAN single point with density of states (12 atoms, 294 k-points, 1,960-point k-mesh for the density of states, spin-polarised): 53 s on 16 vCPUs (AMD EPYC)."]}}